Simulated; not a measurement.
{"what": "the O 1s XPS line, atom by atom", "series": ["the O 1s line in this stack, by the atom's bonds and depth, with typical atoms of the commonest and the most unlike bondings", "the O 1s line of O in each bonding at an interface, from that of the amorphous Al₂O₃ there, by the stack"], "stack": "Al₂O₃ on In-terminated InP(001)", "model": "The clean cell has 262 atoms and is 11.8 × 11.8 Å in the plane. It repeats 19 Å of InP and 13 Å of amorphous Al₂O₃, with no vacuum. The cell is a periodic stack of 19 Å of InP(001), at its own r²SCAN lattice in the plane, and 13 Å of amorphous Al₂O₃, of about 3.2 g/cm³. The channel's two faces have 34 In–O and 2 In–H bonds. The film has just enough oxygen to close every shell. The learned potentials NEP89 and PET-MAD melted the film and cooled it over about 140 ps, with restraints that kept the faces' chosen bonds, the layers and a small dipole, and kept it from crystallising. It was chosen from several such quenches for a clean gap and a weak field in the channel, in r²SCAN, as Al₂O₃ on cation-terminated In₀.₅Ga₀.₅As(001), whose elements were then changed. r²SCAN made and undid 12 defects in it, to let it settle, and relaxed its atoms and its period. A real interface has many local structures, and this is only one model. The disorder of so small a cell leaves a built-in field of about 0.5 V/nm in the film, in HSE06, which shifts its levels with depth.", "method": "XPS binding energies by ΔSCF in VASP 6.6.1, with plane waves to 420 eV and PAW potentials, in the screened hybrid HSE06, the meta-GGA r²SCAN and the GGA PBEsol, each self-consistent. A binding energy is the total energy with one core electron taken from one atom, less the ground state's, with the atoms held. The valence electrons relax about the hole. The hole is spherical and has no spin, and the other core electrons are frozen, so there are no multiplets, spin–orbit splittings, satellites or widths. The structures were relaxed beforehand in our DFT code's HSE06. The runs have the one k-point (¼, ¼, ¼). The electron leaves the cell, and the hole's periodic images are removed by this study's own solution of Komsa and Pasquarello's model, with the layers' calculated optical permittivities. That leaves a lone hole at its nearest interface, with the thick layer on each side going on for ever, and with any layer of under 8.5 Å between them as it is. No layer has free carriers. The PAW files are Al_GW, H, In_d, O and P_GW. VASP's warning from BRMIX comes once, as a charged cell's run starts from neutral atoms' densities, and is harmless there. Where mixing didn't settle, a run went on by direct minimisation, and any error from FEXCP is that first try's.", "known_errors": "Against measurements, this study's HSE06 values (r²SCAN's at metals) were off on average by 0.32 eV (28.4%) in 55 shifts of atoms at interfaces or defects (with the right sign in 50 of the 51 of 0.3 eV or more), 0.33 eV (12.1%) in 16 shifts between layers (with the right sign in 16 of the 16 of 0.3 eV or more) and 0.42 eV (42% of a typical shift of 1 eV) in 38 lines counted from another element's or from a metal's Fermi level. Our marks are 25% with nine right signs in ten for each of the first two groups, and 0.5 eV for the third. By those, the first misses. Without GeO₂'s values, whose miss led us to change Ge's PAW file, the first group was 0.29 eV (26.6%) off, and the first misses. 49 more measured values have no calculated one. A measured peak's assignment to a bonding is itself often inferred, and some were measured on another shell, as Ga's and Ge's 3d. Of the shifts in the first two groups, O's 12 were 0.50 eV (32.1%) off. As a test of the frozen core, HSE06's shifts between gas molecules were set against all-electron ΔSCF in PySCF: O 1s was, on average over 15 shifts, 0.02 eV (1%) off. In r²SCAN, a cell of twice the area moved six shifts in three clean stacks by up to 0.04 eV (4% of a shift of 1 eV), and a 4 × 4 mesh of k-points by up to 0.01. A shift between two layers includes this model's interface dipole. Its error can only be judged from the band offsets, which have the functional's own error too. In our DFT code's HSE06 its barrier for electrons from the valence edge of InP into amorphous Al₂O₃, as a mean over its interfaces, is 0.16 eV (4%) over the median of 2 laboratories' measurements, which span 0.6 eV.", "conventions": "A shift is positive where the binding energy is higher, and counts from a layer's mean line in the clean stack: O 1s from that of the amorphous Al₂O₃. A mean line is that of the layer's regular inner atoms, with their mean initial state and the mean screening of up to three of them. A shift's initial-state part is that of the core's Kohn–Sham level in the ground state, and its final-state part is the rest, which comes from how the hole is screened. Each binding energy is calculated as a difference from the same line in a gas, and put on an absolute scale by the measured O 1s at 539.9 eV in H₂O (as given in Huang, J. Chem. Theory Comput., 20, 7990, 2024). A shift uses no measured value. The valence edge of InP is its bulk's, at the layer's middle in the clean stack, in each functional's own bands, and a crystal's includes spin–orbit coupling. Its distance from this cell's last filled level is our DFT code's, with r²SCAN's for PBEsol. A measurement from the Fermi level is higher by that level's height over the edge. An IAO charge is an atom's charge in our DFT code's intrinsic atomic orbitals, in HSE06, without the hole. Atoms keep their numbers in the clean stack. A depth counts from the plane that divides two layers, which an interface's own atoms can lie on either side of. Interface 1 is the upper cation-terminated (001) face of InP under Al₂O₃. Interface 2 is the lower cation-terminated (001) face of InP under Al₂O₃.", "mean_lines": [{"line": "O 1s", "layer": "amorphous Al₂O₃", "inner_atoms": 51, "of_which_a_hole_counts_in_the_mean": 3, "shift_eV": "the zero", "O 1s binding energy from the valence edge of InP, eV": {"HSE06": 529.88, "r²SCAN": 530.2, "PBEsol": 530.43}, "standard_deviation_of_their_initial_state_shifts_in_PBEsol_eV": 0.36, "slope_of_the_layer's_initial_state_shifts_along_z_in_PBEsol_eV_per_nm": -0.37, "part of the line that is screening by the other layers, in the continuum model, eV": -0.13}], "atoms_with_a_hole": [{"atom": "O105", "place": "0.3 Å into the InP from interface 1", "bonds_angstrom": {"Al143": 1.746, "In99": 2.052, "In100": 2.091}, "bond_angles_degrees": [95, 116, 148], "iao_charge": -0.88, "O 1s shift, eV": {"HSE06": -0.75, "r²SCAN": -0.8, "PBEsol": -0.78}, "parts_of_PBEsol's_shift_eV": {"initial_state": 0.25, "final_state": -1.03}}, {"atom": "O116", "place": "0.7 Å into the amorphous Al₂O₃ from interface 1", "bonds_angstrom": {"Al246": 1.811, "Al177": 1.847, "In104": 2.136}, "bond_angles_degrees": [94, 121, 127], "iao_charge": -0.88, "O 1s shift, eV": {"HSE06": -0.39, "r²SCAN": -0.43, "PBEsol": -0.42}, "parts_of_PBEsol's_shift_eV": {"initial_state": 0.36, "final_state": -0.78}}, {"atom": "O203", "place": "4.8 Å into the amorphous Al₂O₃ from interface 1", "bonds_angstrom": {"Al147": 1.773, "Al223": 1.914, "Al163": 1.952, "Al188": 2.277}, "iao_charge": -0.89, "O 1s shift, eV": {"HSE06": -0.36, "r²SCAN": -0.37, "PBEsol": -0.32}, "parts_of_PBEsol's_shift_eV": {"initial_state": -0.25, "final_state": -0.07}}, {"atom": "O259", "place": "6.0 Å into the amorphous Al₂O₃ from interface 1", "bonds_angstrom": {"Al181": 1.783, "Al168": 1.812, "Al247": 1.935}, "bond_angles_degrees": [110, 122, 122], "iao_charge": -0.88, "O 1s shift, eV": {"HSE06": 0.61, "r²SCAN": 0.61, "PBEsol": 0.55}, "parts_of_PBEsol's_shift_eV": {"initial_state": 0.55, "final_state": 0.0}}, {"atom": "O255", "place": "5.8 Å into the amorphous Al₂O₃ from interface 2", "bonds_angstrom": {"Al218": 1.759, "Al222": 1.765, "Al208": 1.937}, "bond_angles_degrees": [107, 119, 127], "iao_charge": -0.89, "O 1s shift, eV": {"HSE06": 0.09, "r²SCAN": 0.09, "PBEsol": 0.09}, "parts_of_PBEsol's_shift_eV": {"initial_state": -0.05, "final_state": 0.14}}, {"atom": "O204", "place": "5.7 Å into the amorphous Al₂O₃ from interface 2", "bonds_angstrom": {"Al237": 1.76, "Al208": 1.924, "Al247": 1.927}, "bond_angles_degrees": [93, 123, 127], "iao_charge": -0.88, "O 1s shift, eV": {"HSE06": -0.59, "r²SCAN": -0.59, "PBEsol": -0.55}, "parts_of_PBEsol's_shift_eV": {"initial_state": -0.4, "final_state": -0.15}}, {"atom": "O205", "place": "4.4 Å into the amorphous Al₂O₃ from interface 2", "bonds_angstrom": {"Al244": 1.87, "Al148": 1.9, "Al142": 1.92, "Al206": 1.927}, "iao_charge": -0.86, "O 1s shift, eV": {"HSE06": 0.36, "r²SCAN": 0.34, "PBEsol": 0.36}, "parts_of_PBEsol's_shift_eV": {"initial_state": 0.35, "final_state": 0.01}}, {"atom": "O165", "place": "2.7 Å into the amorphous Al₂O₃ from interface 2", "bonds_angstrom": {"Al135": 1.72, "Al242": 1.815}, "bond_angles_degrees": [137], "iao_charge": -0.94, "O 1s shift, eV": {"HSE06": -1.46, "r²SCAN": -1.44, "PBEsol": -1.39}, "parts_of_PBEsol's_shift_eV": {"initial_state": -0.98, "final_state": -0.41}}, {"atom": "O260", "place": "2.4 Å into the amorphous Al₂O₃ from interface 2", "bonds_angstrom": {"Al213": 1.75, "Al220": 1.765, "Al242": 1.919}, "bond_angles_degrees": [105, 113, 135], "iao_charge": -0.89, "O 1s shift, eV": {"HSE06": -0.2, "r²SCAN": -0.2, "PBEsol": -0.19}, "parts_of_PBEsol's_shift_eV": {"initial_state": -0.13, "final_state": -0.06}}, {"atom": "O175", "place": "1.7 Å into the amorphous Al₂O₃ from interface 2", "bonds_angstrom": {"Al220": 1.735, "Al221": 1.845, "Al140": 1.911}, "bond_angles_degrees": [96, 111, 142], "iao_charge": -0.92, "O 1s shift, eV": {"HSE06": -0.97, "r²SCAN": -0.97, "PBEsol": -0.92}, "parts_of_PBEsol's_shift_eV": {"initial_state": -0.75, "final_state": -0.17}}, {"atom": "O117", "place": "0.8 Å into the amorphous Al₂O₃ from interface 2", "bonds_angstrom": {"Al135": 1.822, "In6": 2.113, "In7": 2.172}, "bond_angles_degrees": [114, 118, 124], "iao_charge": -0.84, "O 1s shift, eV": {"HSE06": -0.42, "r²SCAN": -0.48, "PBEsol": -0.47}, "parts_of_PBEsol's_shift_eV": {"initial_state": 0.84, "final_state": -1.31}}, {"atom": "O118", "place": "0.2 Å into the amorphous Al₂O₃ from interface 2", "bonds_angstrom": {"Al197": 1.76, "In2": 2.136}, "bond_angles_degrees": [103], "iao_charge": -0.88, "O 1s shift, eV": {"HSE06": -1.35, "r²SCAN": -1.37, "PBEsol": -1.31}, "parts_of_PBEsol's_shift_eV": {"initial_state": -0.01, "final_state": -1.3}}, {"atom": "O120", "place": "0.3 Å into the InP from interface 2", "bonds_angstrom": {"Al220": 1.771, "In8": 2.07, "In5": 2.095}, "bond_angles_degrees": [95, 113, 138], "iao_charge": -0.9, "O 1s shift, eV": {"HSE06": -1.27, "r²SCAN": -1.31, "PBEsol": -1.22}, "parts_of_PBEsol's_shift_eV": {"initial_state": -0.13, "final_state": -1.09}}], "agreement_of_the_functionals_on_those_shifts": {"margin": 0.1, "all methods": {"on_each_atom's_sign": {"agree": 12, "disagree": 0, "too_close_to_tell": 1}, "on_each_pair's_order": {"agree": 72, "disagree": 0, "too_close_to_tell": 6}}, "r²SCAN against HSE06": {"on_each_atom's_sign": {"agree": 12, "disagree": 0, "too_close_to_tell": 1}, "on_each_pair's_order": {"agree": 73, "disagree": 0, "too_close_to_tell": 5}, "mean_difference": -0.0169, "mean_absolute_difference_as_percent_of_the_mean_size": 2.9, "mean_absolute_difference_in_changes_between_atoms_as_percent_of_their_mean_size": 3.6}, "PBEsol against HSE06": {"on_each_atom's_sign": {"agree": 12, "disagree": 0, "too_close_to_tell": 1}, "on_each_pair's_order": {"agree": 72, "disagree": 0, "too_close_to_tell": 6}, "mean_difference": 0.01, "mean_absolute_difference_as_percent_of_the_mean_size": 5.3, "mean_absolute_difference_in_changes_between_atoms_as_percent_of_their_mean_size": 6.5}}, "PBEsol's initial-state shifts of all the O atoms, with no hole": [{"layer": "amorphous Al₂O₃", "bonded_to": "two Al", "atoms": 3, "mean_eV": -0.79, "range_eV": [-0.98, -0.57]}, {"layer": "amorphous Al₂O₃", "bonded_to": "three Al", "atoms": 65, "mean_eV": -0.02, "range_eV": [-0.75, 0.87]}, {"layer": "amorphous Al₂O₃", "bonded_to": "four Al", "atoms": 5, "mean_eV": 0.03, "range_eV": [-0.25, 0.35]}, {"layer": "amorphous Al₂O₃", "bonded_to": "two Al and one In", "atoms": 16, "mean_eV": 0.27, "range_eV": [-0.12, 1.08]}, {"layer": "amorphous Al₂O₃", "bonded_to": "one Al and one In", "atoms": 1, "mean_eV": -0.01}, {"layer": "amorphous Al₂O₃", "bonded_to": "two In and one Al", "atoms": 8, "mean_eV": 0.3, "range_eV": [-0.3, 0.84]}], "median minutes for one hole on 32 CPUs, with each functional starting from the last one's orbitals": {"PBEsol": 4.8, "r²SCAN": 6.0, "HSE06": 34.6}, "run_times": ["single points of the ground state in VASP, in PBEsol, then r²SCAN, then HSE06 (262 atoms): 5,622 s on 32 vCPUs (AMD EPYC).", "single points with a core hole in VASP, in PBEsol, then r²SCAN, then HSE06, 13 runs (262 atoms): 2,139 to 3,326 s each on 32 vCPUs (AMD EPYC, Intel Xeon)."]}